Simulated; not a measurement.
{"formula": "BaCo(PO4)2", "space_group": "C2/m", "property": "relaxed structure and formation energy", "method": {"name": "r²SCAN+U (U = 2.3 eV on Co)", "program": "dft", "known_error": "On oxides and halides with a U in our tests, it missed measured formation enthalpies by 0.03 eV per atom and volumes by 1% on average. Its competing phases and elements may have used any of our builds. Put on one zero, their energies agreed within 0.13 meV per atom in nine of ten, but about one magnetic run in fifty ended in another state."}, "notes": ["A learned potential took the relaxation's first steps, and DFT finished it. No distortion of lower symmetry was looked for, except any that an order of spins or orbitals brings, so the crystal may be unstable against one.", "The hull is built from a list of measured and predicted phases of these elements, in the same method. Most of those were relaxed by a learned potential and then loosely by DFT, which in a few left the potential's cell as it was.", "The energies of the metals with a U, and of O₂, F₂ and Cl₂, each have a shift that is fitted to measured formation enthalpies.", "A label such as O1 counts that element's sites, in the structure's order.", "The formation energy is relative to bcc Ba, Co's fitted energy, black P (measured enthalpies usually start from red P or else from white P, which lies higher) and O₂'s fitted energy.", "Our list of phases has no other structure of this formula, so none was compared.", "Its gap is called direct or indirect in the zone of the magnetic cell, which is twice as large as the crystal's primitive cell and folds its bands.", "In our tests on oxides, the gap in r²SCAN with a U missed measured ones by 0.5 eV on average, and was about as often too wide as too narrow.", "r²SCAN+U can choose the wrong magnetic order, or give one to a crystal that really has none."], "caution": "Some of these results are doubtful; see the notes after them.", "structure": {"cell": {"a": 7.797, "b": 5.1, "c": 7.704, "beta": 95.92}, "sites": [["Ba", "2a", 0, 0, 0], ["Co", "2c", 0, 0, 0.5], ["P", "4i", 0.3744, 0, 0.6925], ["O", "4i", 0.2332, 0, 0.5372], ["O", "4i", 0.3188, 0, 0.8754], ["O", "8j", 0.0123, 0.2519, 0.3223]], "relaxed_in": "r²SCAN+U (U = 2.3 eV on Co)", "before_relaxation": {"source": "a guess, made by putting other elements into a structure that a learned potential had relaxed, and scaling its cell", "space_group": "C2/m", "cell": {"a": 8.175, "b": 5.158, "c": 7.755, "beta": 93.94}, "sites": [["Ba", "2a", 0, 0, 0], ["Co", "2c", 0, 0, 0.5], ["P", "4i", 0.3642, 0, 0.6973], ["O", "4i", 0.2276, 0, 0.5529], ["O", "4i", 0.3138, 0, 0.8827], ["O", "8j", 0.025, 0.255, 0.3217]]}}, "values": {"formation_energy_eV_per_atom": -2.344, "energy_above_hull_meV_per_atom": 79, "band_gap_eV": 0.83, "gap_is_direct": false, "least_direct_gap_eV": 1.01, "density_g_per_cm3": 4.21, "volume_Å3_per_atom": 12.7, "magnetic_order": "antiferromagnetic", "kind_of_order_is_decided_in_this_method": true, "net_moment_μB_per_formula_unit": 0.0, "dimensions_of_bonding": 3, "is_polar": false, "nearest_neighbours_Å": {"P–O": 1.52, "Co–O": 1.81, "Ba–O": 2.76}, "neighbours": {"Ba": "10 O (2 at 2.76, 4 at 2.79 and 4 at 3.02 Å)", "Co": "6 O (2 at 1.81 and 4 at 1.89 Å) [CoO₆ octahedron, angles 86 to 94°]", "P": "4 O (1 at 1.52, 1 at 1.54 and 2 at 1.55 Å)", "O1": "1 P at 1.54 Å and 1 Co at 1.81 Å (P–O–Co 138°)", "O2": "1 P at 1.52 Å and 3 Ba (1 at 2.76 and 2 at 3.02 Å)", "O3": "1 P at 1.55 Å, 1 Co at 1.89 Å (P–O–Co 133°) and 1 Ba at 2.79 Å"}, "shortest_distances_of_other_pairs_Å": {"Ba–Co": 3.85}, "lowest_mixture_of_other_formulas": [{"formula": "BaCoP2O7", "space_group": "P-1", "share_of_atoms": 0.917, "formation_energy_eV_per_atom": -2.643, "structure_is_from": "the Materials Project"}, {"formula": "O2", "share_of_atoms": 0.083}], "energy_above_that_mixture_meV_per_atom": 79}, "notes_on_the_results": {"notes": ["Through its 10 O, Ba shares edges with 6 Ba, 2 Co and 4 P, and corners with 2 P. Through its 6 O, Co shares edges with 2 Ba, and corners with 6 P. Through its 4 O, P shares edges with 2 Ba, and corners with 1 Ba and 3 Co.", "Occupations of the d shells' natural orbitals, out of 1 for each spin, with U = 2.3 eV on Co: Co, majority 1.00, 0.99 × 2, 0.48, 0.46 and minority 1.00, 0.99, 0.39, 0.37, 0.33.", "The electrons with a U may settle in several states, and this is the lowest that a search found in this cell."]}, "run_times": {"relaxation_and_ground_state": ["The learned potential PET-OMat, first guess at the structure, which DFT may not use (12 atoms): 11 s on 4 vCPUs (AMD EPYC).", "r²SCAN+U single point, 13 runs: from 10 s (12 atoms, 128 k-points, light settings) to 33 s (12 atoms, 64 k-points, spin-polarised) on 4 vCPUs (AMD EPYC), summing to 4.2 min.", "r²SCAN+U single point, 16 runs: from 10 s (24 atoms, 64 k-points, spin-polarised, light settings) to 48 s (12 atoms, 576 k-points, spin-polarised) on 16 vCPUs (AMD EPYC), summing to 5.0 min.", "r²SCAN+U search for the lowest filling of the orbitals, 3 runs (spin-polarised, light settings): from 27 s (24 atoms, 9 k-points) to 4.1 min (12 atoms, 18 k-points) on 4 vCPUs (AMD EPYC), summing to 6.4 min.", "r²SCAN+U relaxation, 5 runs: from 12 s (12 atoms, 128 k-points, 6 steps) to 55 s (12 atoms, 240 k-points, spin-polarised, 8 steps) on 16 vCPUs (AMD EPYC), summing to 2.5 min.", "r²SCAN+U single point with band energies, 2 runs (24 atoms, 128 k-points, spin-polarised): 32 s (bands at 38 k-points) and 55 s (bands at 142 k-points) on 16 vCPUs (AMD EPYC).", "Together these used 3.1 vCPU-hours."]}}